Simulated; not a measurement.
{"formula": "ZnGaAlO4", "space_group": "Imma", "property": "vacancy", "of": {"defect": "O vacancy", "site": ["O", "8i", 0.2298, 0.25, 0.0176], "charge": 0}, "method": {"name": "r²SCAN supercell, relaxed in a fixed cell", "program": "dft", "known_error": "In 25 pure metals the vacancy's energy was 0.3 eV from the measured one on average and up to 1.1 eV off, and O's in twelve oxides 0.8 eV and up to 1.9; no alloy or metallic compound was checked, and of magnetic compounds only two oxides, whose O vacancies were 0.3 and 0.9 eV too high."}, "notes": ["It is in a supercell of 84 atoms that repeats every 10.0 Å.", "In the compound the chemical potential of O is at most its element's, and wherever it is lower, the vacancy costs less by as much.", "Only the neutral defect was calculated, though in a crystal with a gap a charged one may cost less.", "An element's sites are numbered in the order in which the structure lists them.", "The remaining notes are on the crystal's structure and ground state.", "The gap in r²SCAN is typically 20 to 30% too narrow, by our tests."], "structure": {"cell": {"a": 5.76, "b": 5.835, "c": 8.22}, "sites": [["Zn", "4e", 0, 0.25, 0.6266], ["Ga", "4a", 0, 0, 0], ["Al", "4c", 0.25, 0.25, 0.25], ["O", "8h", 0, 0.0309, 0.2414], ["O", "8i", 0.2298, 0.25, 0.0176]], "relaxed_in": "r²SCAN", "starting_structure": "a calculated one from the Alexandria database"}, "values": {"formation_energy_with_its_atom_put_in_its_element_eV": 5.52, "the_same_with_no_atom_moved_eV": 5.94, "element_as": "O₂ molecules", "change_of_net_moment_muB": 0.0}, "ground_state": {"method": "r²SCAN", "program": "dft", "energy_above_hull_meV_per_atom": 8, "magnetic_order": "none"}, "notes_on_the_results": {"notes": ["Of the sites that DFT relaxed, the cheapest is O2.", "Relaxing moves the nearest atoms: 1 Al by 0.14 Å outwards; 1 Zn by 0.37 Å inwards; 2 Ga by 0.10 Å inwards. The distances that shorten by 0.4 Å or more, to under 3.6 Å, are 2 Ga–Zn from 3.39 to 2.95 Å.", "The crystal's gap in r²SCAN is 3.93 eV, and the vacancy leaves 2.0 electrons in it, about 1.6 eV above the valence band.", "A learned potential (PET-OMat) gave DFT its first guesses, and found no other low minimum by pushing the atoms around this vacancy. From the undistorted crystal, DFT reached the same energy. Also relaxed: O1, 0.33 eV higher (its largest move is Zn's 0.34 Å, its shortest new contact is Ga–Zn at 2.78 Å and its highest filled level lies about 1.5 eV above the valence band)."]}, "run_times": {"this_property": ["The learned potential PET-OMat, relaxations of a supercell with a vacancy (83 atoms, 2 defect positions): 40 s on 16 vCPUs (Intel Xeon).", "r²SCAN relaxation in a fixed cell (83 atoms, 8 k-points, 5 steps): 56 s on 4 vCPUs (Intel Xeon 6975P-C).", "r²SCAN relaxation in a fixed cell, 4 runs (8 k-points): from 18 s (84 atoms, 5 steps) to 47 s (83 atoms, 5 steps) on 16 vCPUs, summing to 2.0 min.", "r²SCAN single point, 6 runs: from 6 s (14 atoms, 162 k-points) to 2.3 min (83 atoms, 8 k-points, spin-polarised) on 4 vCPUs, summing to 6.7 min.", "r²SCAN single point, 3 runs (83 atoms): from 3 s (8 k-points) to 4 s (8 k-points, spin-polarised) on one H100 GPU, summing to 11 s.", "r²SCAN single point, 4 runs (83 atoms, 8 k-points): from 13 s to 27 s (spin-polarised) on 16 vCPUs (AMD EPYC), summing to 92 s.", "Together these used 98 vCPU-minutes and 11 s of an H100.", "Its runs, timed or not, include those on the perfect crystal, but not any shared ones behind its element's energy."]}}